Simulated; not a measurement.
{"series": "Core levels after adsorption of compounds of Zr on amorphous Si₃N₄ with 4.3 NH₂ and 4.3 NH per nm²", "what_changes": "the ligands", "about": "These values are gathered from the members' own records, and the series may have further members that aren't given here. A pair of members is compared in the methods that have both. The methods disagree on it if two put it in opposite orders, each by more than any stated margin, and it's otherwise too close to tell if one is within that margin. Signs are counted likewise. A percentage is null where the mean size is within the margin. Agreement between methods doesn't show that they're right.", "quantities": [{"quantity": "Zr 3d5/2 binding energy from the clean face's vacuum level, in eV", "methods_and_checks": ["Plane-wave PAW DFT in VASP 6.6.1, as the difference of total energies with and without a core hole, corrected on a surface for the hole's periodic images. Each functional takes the same structure, which r²SCAN+rVV10 in our DFT code relaxed, mostly from a learned potential's proposal. Each element's binding energies are tied to one measured line, so the functionals' agreement on their size shows little, and it's their changes between members that test them. The runs have a frozen core, and on our test molecules r²SCAN's 2p shifts of Al, Si, P and S were on average 6 to 7% larger than all-electron PySCF's, by up to 0.6 eV, and some metals' were off by as large a share or more. A small shift whose initial- and final-state parts nearly cancel can be off by a larger one. A member with unlike atoms of an element gives the sort that its note names. Unless the quantity names an element, that atom can be of another element from one member to the next, as the one that binds comes first. Outside metals each face has its own zero, its vacuum level, so a change of binding energy between faces includes that of their potentials, and spectra wouldn't show it as it stands. Members can differ in their site and coverage, and their own records have the known errors."], "members": [{"member": "ZrCl4", "note": "3d5/2 of Zr in ZrCl4, bonded to 4 Cl, and to 2 N of the surface; its own record has a doubt; its sort is unchecked against measurements. Its energy was slow to settle, probably as electrons drifted into a level that the hole pulls down, so every functional's value may include some or all of that transfer.", "r²SCAN": 186.22, "HSE06": 186.28, "PBEsol": 185.8}, {"member": "Zr(NMe2)4", "note": "3d5/2 of Zr in Zr(NMe2)4, bonded to 4 N, and to N of the surface; its own record has a doubt; its sort is unchecked against measurements", "r²SCAN": 184.98, "HSE06": 184.99, "PBEsol": 184.63}, {"member": "ZrCp(NMe2)3", "note": "3d5/2 of Zr in ZrCp(NMe2)3, bonded to 3 N and 5 C, and to N of the surface; its own record has a doubt; its sort is unchecked against measurements", "r²SCAN": 185.54, "HSE06": 185.5, "PBEsol": 185.2}], "agreement": {"margin": 0.1, "all methods": {"on_each_member's_sign": {"agree": 3, "disagree": 0}, "on_each_pair's_order": {"agree": 3, "disagree": 0}}, "HSE06 against r²SCAN": {"on_each_member's_sign": {"agree": 3, "disagree": 0}, "on_each_pair's_order": {"agree": 3, "disagree": 0}, "mean_difference": 0.01, "mean_absolute_difference_as_percent_of_the_mean_size": 0.0, "mean_absolute_difference_in_changes_between_members_as_percent_of_their_mean_size": 8.1}, "PBEsol against r²SCAN": {"on_each_member's_sign": {"agree": 3, "disagree": 0}, "on_each_pair's_order": {"agree": 3, "disagree": 0}, "mean_difference": -0.37, "mean_absolute_difference_as_percent_of_the_mean_size": 0.2, "mean_absolute_difference_in_changes_between_members_as_percent_of_their_mean_size": 6.5}}}, {"quantity": "shift of the named atom's line from the free molecule's, in eV", "methods_and_checks": ["Plane-wave PAW DFT in VASP 6.6.1, as the difference of total energies with and without a core hole, corrected on a surface for the hole's periodic images. Each functional takes the same structure, which r²SCAN+rVV10 in our DFT code relaxed, mostly from a learned potential's proposal. Each element's binding energies are tied to one measured line, so the functionals' agreement on their size shows little, and it's their changes between members that test them. The runs have a frozen core, and on our test molecules r²SCAN's 2p shifts of Al, Si, P and S were on average 6 to 7% larger than all-electron PySCF's, by up to 0.6 eV, and some metals' were off by as large a share or more. A small shift whose initial- and final-state parts nearly cancel can be off by a larger one. A member with unlike atoms of an element gives the sort that its note names. Unless the quantity names an element, that atom can be of another element from one member to the next, as the one that binds comes first. Outside metals each face has its own zero, its vacuum level, so a change of binding energy between faces includes that of their potentials, and spectra wouldn't show it as it stands. Members can differ in their site and coverage, and their own records have the known errors."], "members": [{"member": "ZrCl4", "note": "3d5/2 of Zr in ZrCl4, bonded to 4 Cl, and to 2 N of the surface; counted from free ZrCl4's Zr bonded to 4 Cl; its own record has a doubt; its sort is unchecked against measurements. Its energy was slow to settle, probably as electrons drifted into a level that the hole pulls down, so every functional's value may include some or all of that transfer.", "r²SCAN": -3.13, "HSE06": -3.07, "PBEsol": -3.15}, {"member": "Zr(NMe2)4", "note": "3d5/2 of Zr in Zr(NMe2)4, bonded to 4 N, and to N of the surface; counted from free Zr(NMe2)4's Zr bonded to 4 N; its own record has a doubt; its sort is unchecked against measurements", "r²SCAN": -0.24, "HSE06": -0.23, "PBEsol": -0.31}, {"member": "ZrCp(NMe2)3", "note": "3d5/2 of Zr in ZrCp(NMe2)3, bonded to 3 N and 5 C, and to N of the surface; counted from free ZrCp(NMe2)3's Zr bonded to 3 N and 5 C; its own record has a doubt; its sort is unchecked against measurements", "r²SCAN": 0.08, "HSE06": 0.1, "PBEsol": 0.01}], "agreement": {"margin": 0.1, "all methods": {"on_each_member's_sign": {"agree": 2, "disagree": 0, "too_close_to_tell": 1}, "on_each_pair's_order": {"agree": 3, "disagree": 0}}, "HSE06 against r²SCAN": {"on_each_member's_sign": {"agree": 2, "disagree": 0, "too_close_to_tell": 1}, "on_each_pair's_order": {"agree": 3, "disagree": 0}, "mean_difference": 0.03, "mean_absolute_difference_as_percent_of_the_mean_size": 2.6, "mean_absolute_difference_in_changes_between_members_as_percent_of_their_mean_size": 1.6}, "PBEsol against r²SCAN": {"on_each_member's_sign": {"agree": 2, "disagree": 0, "too_close_to_tell": 1}, "on_each_pair's_order": {"agree": 3, "disagree": 0}, "mean_difference": -0.0533, "mean_absolute_difference_as_percent_of_the_mean_size": 4.6, "mean_absolute_difference_in_changes_between_members_as_percent_of_their_mean_size": 1.6}}}, {"quantity": "shift from the substrate's own line, of a surface atom that the species has changed, in eV", "methods_and_checks": ["Plane-wave PAW DFT in VASP 6.6.1, as the difference of total energies with and without a core hole, corrected on a surface for the hole's periodic images. Each functional takes the same structure, which r²SCAN+rVV10 in our DFT code relaxed, mostly from a learned potential's proposal. Each element's binding energies are tied to one measured line, so the functionals' agreement on their size shows little, and it's their changes between members that test them. The runs have a frozen core, and on our test molecules r²SCAN's 2p shifts of Al, Si, P and S were on average 6 to 7% larger than all-electron PySCF's, by up to 0.6 eV, and some metals' were off by as large a share or more. A small shift whose initial- and final-state parts nearly cancel can be off by a larger one. A member with unlike atoms of an element gives the sort that its note names. Unless the quantity names an element, that atom can be of another element from one member to the next, as the one that binds comes first. Outside metals each face has its own zero, its vacuum level, so a change of binding energy between faces includes that of their potentials, and spectra wouldn't show it as it stands. Members can differ in their site and coverage, and their own records have the known errors."], "members": [{"member": "ZrCl4", "note": "1s of surface N bonded to 3 Si, and to Zr of the species; its sort is unchecked against measurements", "r²SCAN": 0.95, "HSE06": 1.0, "PBEsol": 0.9}, {"member": "Zr(NMe2)4", "note": "2p3/2 of surface Si bonded to 3 N, and to N of the species; its own record has a doubt; its sort is unchecked against measurements", "r²SCAN": 0.7, "HSE06": 0.75, "PBEsol": 0.64}, {"member": "ZrCp(NMe2)3", "note": "2p3/2 of surface Si bonded to 3 N, and to N of the species; its own record has a doubt; its sort is unchecked against measurements", "r²SCAN": 0.79, "HSE06": 0.83, "PBEsol": 0.74}], "agreement": {"margin": 0.1, "all methods": {"on_each_member's_sign": {"agree": 3, "disagree": 0}, "on_each_pair's_order": {"agree": 2, "disagree": 0, "too_close_to_tell": 1}}, "HSE06 against r²SCAN": {"on_each_member's_sign": {"agree": 3, "disagree": 0}, "on_each_pair's_order": {"agree": 2, "disagree": 0, "too_close_to_tell": 1}, "mean_difference": 0.0467, "mean_absolute_difference_as_percent_of_the_mean_size": 5.7, "mean_absolute_difference_in_changes_between_members_as_percent_of_their_mean_size": 4.0}, "PBEsol against r²SCAN": {"on_each_member's_sign": {"agree": 3, "disagree": 0}, "on_each_pair's_order": {"agree": 2, "disagree": 0, "too_close_to_tell": 1}, "mean_difference": -0.0533, "mean_absolute_difference_as_percent_of_the_mean_size": 6.6, "mean_absolute_difference_in_changes_between_members_as_percent_of_their_mean_size": 4.0}}}, {"quantity": "N 1s binding energy from the clean face's vacuum level, in eV", "methods_and_checks": ["Plane-wave PAW DFT in VASP 6.6.1, as the difference of total energies with and without a core hole, corrected on a surface for the hole's periodic images. Each functional takes the same structure, which r²SCAN+rVV10 in our DFT code relaxed, mostly from a learned potential's proposal. Each element's binding energies are tied to one measured line, so the functionals' agreement on their size shows little, and it's their changes between members that test them. The runs have a frozen core, and on our test molecules r²SCAN's 2p shifts of Al, Si, P and S were on average 6 to 7% larger than all-electron PySCF's, by up to 0.6 eV, and some metals' were off by as large a share or more. A small shift whose initial- and final-state parts nearly cancel can be off by a larger one. A member with unlike atoms of an element gives the sort that its note names. Unless the quantity names an element, that atom can be of another element from one member to the next, as the one that binds comes first. Outside metals each face has its own zero, its vacuum level, so a change of binding energy between faces includes that of their potentials, and spectra wouldn't show it as it stands. Members can differ in their site and coverage, and their own records have the known errors."], "members": [{"member": "Zr(NMe2)4", "note": "1s of N in Zr(NMe2)4, bonded to 2 C and Zr, and to Si of the surface; its own record has a doubt; its sort is unchecked against measurements", "r²SCAN": 403.46, "HSE06": 403.56, "PBEsol": 403.54}, {"member": "ZrCp(NMe2)3", "note": "1s of N in ZrCp(NMe2)3, bonded to 2 C and Zr, and to Si of the surface; its own record has a doubt; its sort is unchecked against measurements", "r²SCAN": 403.45, "HSE06": 403.53, "PBEsol": 403.53}], "agreement": {"margin": 0.1, "all methods": {"on_each_member's_sign": {"agree": 2, "disagree": 0}, "on_each_pair's_order": {"agree": 0, "disagree": 0, "too_close_to_tell": 1}}, "HSE06 against r²SCAN": {"on_each_member's_sign": {"agree": 2, "disagree": 0}, "on_each_pair's_order": {"agree": 0, "disagree": 0, "too_close_to_tell": 1}, "mean_difference": 0.09, "mean_absolute_difference_as_percent_of_the_mean_size": 0.0, "mean_absolute_difference_in_changes_between_members_as_percent_of_their_mean_size": null}, "PBEsol against r²SCAN": {"on_each_member's_sign": {"agree": 2, "disagree": 0}, "on_each_pair's_order": {"agree": 0, "disagree": 0, "too_close_to_tell": 1}, "mean_difference": 0.08, "mean_absolute_difference_as_percent_of_the_mean_size": 0.0, "mean_absolute_difference_in_changes_between_members_as_percent_of_their_mean_size": null}}}, {"quantity": "C 1s binding energy from the clean face's vacuum level, in eV", "methods_and_checks": ["Plane-wave PAW DFT in VASP 6.6.1, as the difference of total energies with and without a core hole, corrected on a surface for the hole's periodic images. Each functional takes the same structure, which r²SCAN+rVV10 in our DFT code relaxed, mostly from a learned potential's proposal. Each element's binding energies are tied to one measured line, so the functionals' agreement on their size shows little, and it's their changes between members that test them. The runs have a frozen core, and on our test molecules r²SCAN's 2p shifts of Al, Si, P and S were on average 6 to 7% larger than all-electron PySCF's, by up to 0.6 eV, and some metals' were off by as large a share or more. A small shift whose initial- and final-state parts nearly cancel can be off by a larger one. A member with unlike atoms of an element gives the sort that its note names. Unless the quantity names an element, that atom can be of another element from one member to the next, as the one that binds comes first. Outside metals each face has its own zero, its vacuum level, so a change of binding energy between faces includes that of their potentials, and spectra wouldn't show it as it stands. Members can differ in their site and coverage, and their own records have the known errors."], "members": [{"member": "Zr(NMe2)4", "note": "1s of C in Zr(NMe2)4, bonded to 3 H and N; the mean of 1 at 289.10 and 7 at 290.13 in r²SCAN; its own record has a doubt; its sort is unchecked against measurements", "r²SCAN": 290.01, "HSE06": 290.03, "PBEsol": 289.95}, {"member": "ZrCp(NMe2)3", "note": "1s of C in ZrCp(NMe2)3, bonded to 3 H and N; its own record has a doubt; its sort is unchecked against measurements", "r²SCAN": 290.24, "HSE06": 290.24, "PBEsol": 290.2}], "agreement": {"margin": 0.1, "all methods": {"on_each_member's_sign": {"agree": 2, "disagree": 0}, "on_each_pair's_order": {"agree": 1, "disagree": 0}}, "HSE06 against r²SCAN": {"on_each_member's_sign": {"agree": 2, "disagree": 0}, "on_each_pair's_order": {"agree": 1, "disagree": 0}, "mean_difference": 0.01, "mean_absolute_difference_as_percent_of_the_mean_size": 0.0, "mean_absolute_difference_in_changes_between_members_as_percent_of_their_mean_size": 8.7}, "PBEsol against r²SCAN": {"on_each_member's_sign": {"agree": 2, "disagree": 0}, "on_each_pair's_order": {"agree": 1, "disagree": 0}, "mean_difference": -0.05, "mean_absolute_difference_as_percent_of_the_mean_size": 0.0, "mean_absolute_difference_in_changes_between_members_as_percent_of_their_mean_size": 8.7}}}]}